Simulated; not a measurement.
{"formula": "Tl2Ga2Sb2O7", "space_group": "P-3m1", "property": "spin–orbit splittings at the band edges", "method": {"name": "r²SCAN with spin–orbit coupling", "program": "dft", "known_error": "In our tests on 11 semiconductors with no atom heavier than tellurium, r²SCAN's split-off energies were typically 5% under the measured ones (in Carrier and Wei, arXiv:cond-mat/0403409), while its gaps are usually too narrow, and its spin splittings have had only one test against measurement (Sakano et al., arXiv:1205.3005)."}, "notes": ["The bands, and so the gap, were made self-consistent with spin–orbit coupling, with no atom moved.", "The crystal has an inversion, which with time reversal keeps every level twofold, so no band's spins are split.", "Coordinates of k are in the reciprocal axes of the conventional cell.", "The remaining notes are on the crystal's structure and ground state.", "The gap in r²SCAN is typically 20 to 30% too narrow, by our tests."], "structure": {"cell": {"a": 5.778, "c": 8.444}, "sites": [["Tl", "2d", "1/3", "2/3", 0.4098], ["Ga", "2c", 0, 0, 0.2114], ["Sb", "2d", "1/3", "2/3", 0.8398], ["O", "1a", 0, 0, 0], ["O", "6i", 0.1721, 0.8279, 0.7091]], "relaxed_in": "r²SCAN", "starting_structure": "a calculated one, made by putting other elements into a structure from the Materials Project or the Crystallography Open Database and relaxing it with the learned potential PET-OMat"}, "values": {"r²SCAN_gap_without_the_coupling_eV": 3.25, "r²SCAN_gap_with_the_coupling_eV": 3.19, "valence_top_at": "near k = (0, 0.42, 0.25)", "conduction_bottom_at": "K", "valence_spin_splitting_meV": 0, "valence_spin_splitting_coefficient_α_eV_Å": 0, "conduction_spin_splitting_meV": 0, "conduction_spin_splitting_coefficient_α_eV_Å": 0}, "ground_state": {"method": "r²SCAN", "program": "dft", "energy_above_hull_meV_per_atom": 25, "magnetic_order": "none"}, "notes_on_the_results": {"notes": ["Without the coupling, neither edge is a threefold level that lies clear of the other bands, so no split-off energy is given."]}, "run_times": {"this_property": ["r²SCAN+SOC single point with band energies (13 atoms, 48 k-points, with a search for the band edges over many further k-points): 12 s on 16 vCPUs (Intel Xeon)."]}}